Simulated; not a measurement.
{"series": "Capture at the levels of C_N in wurtzite AlN", "what_changes": "the charge", "about": "These values are gathered from the members' own records, and the series may have further members that aren't given here. A pair of members is compared in the methods that have both. The methods disagree on it if two put it in opposite orders, each by more than any stated margin, and it's otherwise too close to tell if one is within that margin. Signs are counted likewise. A percentage is null where the mean size is within the margin. Agreement between methods doesn't show that they're right.", "quantities": [{"quantity": "the level above the valence band, in eV"}, {"quantity": "the mean of the two charges' relaxation energies, in eV", "methods_and_checks": ["DFT, in supercells of 120 to 224 sites, with the screened hybrid HSE06, r²SCAN with 1/ε∞ of exact exchange (DD-r²SCAN), the middle-range hybrid HISS and plain r²SCAN. Each has its own band edges and its own curves, along the line between the two charges' minima. A small v is a vacancy. These missed their lab check: 20 in HSE06, mostly in GaN, were too large by 0.17 eV on average (53% of their mean), as an offset and not a factor, though changes within a host were good to 28%."], "members": [{"member": "(+4/+3)", "note": "+3 is never the stable charge. Its own record has further notes. In C_N(+4), C has left its site.", "HSE06": 1.26, "DD-r²SCAN": 1.35, "HISS": 1.41, "r²SCAN": 1.17}, {"member": "(+3/+2)", "note": "+3 is never the stable charge. +2 is never the stable charge. Its own record has further notes.", "HSE06": 1.34, "DD-r²SCAN": 1.45, "HISS": 1.54, "r²SCAN": 1.17}, {"member": "(+1/0)", "note": "r²SCAN's rests on an extended curve.", "HSE06": 0.76, "DD-r²SCAN": 0.84, "HISS": 0.92, "r²SCAN": 0.63}, {"member": "(0/-1)", "note": "Its own record has further notes.", "HSE06": 0.78, "DD-r²SCAN": 0.84, "HISS": 0.88, "r²SCAN": 0.73}], "agreement": {"margin": 0.03, "all methods": {"on_each_member's_sign": {"disagree": 0}}, "DD-r²SCAN against HSE06": {"on_each_member's_sign": {"disagree": 0}, "on_each_pair's_order": {"agree": 5, "disagree": 0}, "mean_difference": 0.085, "mean_absolute_difference_as_percent_of_the_mean_size": 8.2, "mean_absolute_difference_in_changes_between_members_as_percent_of_their_mean_size": 7.2}, "HISS against HSE06": {"on_each_member's_sign": {"disagree": 0}, "on_each_pair's_order": {"agree": 5, "disagree": 0}, "mean_difference": 0.152, "mean_absolute_difference_as_percent_of_the_mean_size": 14.7, "mean_absolute_difference_in_changes_between_members_as_percent_of_their_mean_size": 14.0}, "r²SCAN against HSE06": {"on_each_member's_sign": {"disagree": 0}, "on_each_pair's_order": {"disagree": 0}, "mean_difference": -0.11, "mean_absolute_difference_as_percent_of_the_mean_size": 10.6, "mean_absolute_difference_in_changes_between_members_as_percent_of_their_mean_size": 18.0}}}, {"quantity": "the classical barrier to capturing a hole, in eV, where the level is in the gap and the curves give one under 2.5", "methods_and_checks": ["DFT, in supercells of 120 to 224 sites, with the screened hybrid HSE06, r²SCAN with 1/ε∞ of exact exchange (DD-r²SCAN), the middle-range hybrid HISS and plain r²SCAN. Each has its own band edges and its own curves, along the line between the two charges' minima. A small v is a vacancy. These missed their lab check: half of 16 in HSE06 were 0.12 to 2.3 eV where the measured activation energy is under 0.09, so a high one doesn't show that the real capture is slow."], "members": [{"member": "(+4/+3)", "note": "+3 is never the stable charge. Its own record has further notes. In C_N(+4), C has left its site.", "DD-r²SCAN": 0.03, "HISS": 0.05}, {"member": "(+3/+2)", "note": "+3 is never the stable charge. +2 is never the stable charge. Its own record has further notes.", "DD-r²SCAN": 0.07, "HISS": 0.07}, {"member": "(+1/0)", "note": "DD-r²SCAN's and HISS's rest on an extended curve.", "HSE06": 0.0, "DD-r²SCAN": 0.06, "HISS": 0.03, "r²SCAN": 0.05}, {"member": "(0/-1)", "note": "Its own record has further notes. HSE06's, DD-r²SCAN's, HISS's and r²SCAN's rest on an extended curve."}]}]}